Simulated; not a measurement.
{"formula": "YPdAl", "space_group": "P2_1/m", "property": "plasma frequency and Fermi velocity", "method": {"name": "r²SCAN", "program": "The DFT code and BoltzTraP2 26.3.1", "known_error": "In our tests on 28 metals, its plasma frequencies missed the measured ones by 13% in the median and were mostly too high, most of all in the magnets Fe and FeSn, at 1.7 and 2.6 times the measured."}, "notes": ["BoltzTraP2 interpolated the bands from 1155 irreducible k-points. The sums over the Fermi surface are at 300 K, without spin–orbit coupling. The plasma frequency is Drude's, unscreened. All electrons are taken to have one mean free path λ, which isn't calculated. Correlations that make electrons heavier are left out."], "caution": "The crystal's structure or ground state is in some doubt; see the notes after the results.", "structure": {"cell": {"a": 7.065, "b": 4.258, "c": 11.912, "beta": 91.88}, "sites": [["Y", "2e", 0.0316, 0.25, 0.3737], ["Y", "2e", 0.156, 0.25, 0.0811], ["Y", "2e", 0.5367, 0.25, 0.2902], ["Pd", "2e", 0.2739, 0.25, 0.5741], ["Pd", "2e", 0.7311, 0.25, 0.0915], ["Pd", "2e", 0.7568, 0.25, 0.7567], ["Al", "2e", 0.1382, 0.25, 0.7991], ["Al", "2e", 0.5025, 0.25, 0.9183], ["Al", "2e", 0.6433, 0.25, 0.543]], "relaxed_in": "r²SCAN", "starting_structure": "a calculated one from the Alexandria database"}, "values": {"plasma_frequency_eV": 2.96, "rms_fermi_velocity_1e5_m_per_s": 3.67, "resistivity_times_mean_free_path_1e-16_ohm_m2": 22.1, "lowest_plasma_frequency_eV": 1.89, "highest_plasma_frequency_eV": 4.25, "resistivity_times_mean_free_path_along_best_axis_1e-16_ohm_m2": 10.9, "resistivity_times_mean_free_path_along_worst_axis_1e-16_ohm_m2": 51.9}, "ground_state": {"method": "r²SCAN", "program": "dft", "energy_above_hull_meV_per_atom": 21, "magnetic_order": "none"}, "notes_on_the_results": {"notes": ["The plasma frequency is 4.25 eV along b, 2.14 at 16° from [10−1] and 1.89 at 13° from [101], with a root mean square of 2.96. On their own k-mesh, these sums have 0.50 states per eV and atom at the Fermi level.", "The resistivity times λ is 10.9 × 10⁻¹⁶ Ω m² along b, 40.0 at 10° from [10−1] and 51.9 at 19° from [101], with a harmonic mean of 22.1.", "The remaining notes are on the crystal's structure and ground state.", "The crystal lies 21 meV per atom above another structure of this formula, one from the Materials Project in space group Pnma."]}, "run_times": {"this_property": ["r²SCAN single point with band energies, 8 runs (18 atoms, 140 k-points): from 21 s (bands at 64 k-points) to 72 s (bands at 577 k-points) on 16 vCPUs, summing to 5.5 min.", "BoltzTraP2, band interpolation and Boltzmann transport, 4 runs (18 atoms, 12 bands): from 2 s (64 irreducible k-points) to 7 s (1,155 irreducible k-points) on 4 vCPUs (Intel Xeon), summing to 15 s.", "Together these used 89 vCPU-minutes."]}}